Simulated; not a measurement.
{"formula": "ScZr2Al", "space_group": "I-4m2", "property": "relaxed structure and formation energy", "method": {"name": "r²SCAN", "program": "dft", "known_error": "On alloys and other crystals with few anions or none in our tests, it missed measured formation enthalpies by 0.05 eV per atom and volumes by 1.5% on average. Its competing phases and elements may have used any of our builds. Put on one zero, their energies agreed within 0.13 meV per atom in nine of ten, but about one magnetic run in fifty ended in another state."}, "notes": ["A learned potential took the relaxation's first steps, and DFT finished it. No distortion of lower symmetry was looked for, except any that an order of spins or orbitals brings, so the crystal may be unstable against one.", "The hull is built from a list of measured and predicted phases of these elements, in the same method. Most of those were relaxed by a learned potential and then loosely by DFT, which in a few left the potential's cell as it was.", "In our tests the cohesive energies of 22 transition metals missed by 0.4 eV per atom on average, and a compound carries its elements' errors in proportion.", "The states at the Fermi level are averaged over about 0.1 eV.", "A label such as Zr1 counts that element's sites, in the structure's order.", "The formation energy is relative to hcp Sc (ferromagnetic in r²SCAN, unlike the real metal; the moments lower that metal by about 40 meV per Sc atom), ω-Zr (lower in r²SCAN than its usual form) and fcc Al."], "values": {"formation_energy_eV_per_atom": -0.254, "energy_above_hull_meV_per_atom": 51, "cohesive_energy_eV_per_atom": 5.0, "band_gap_eV": 0.0, "states_at_fermi_level_per_eV_per_atom": 0.57, "unenhanced_sommerfeld_coefficient_mJ_per_K2_per_mol_of_atoms": 1.34, "density_g_per_cm3": 5.0, "volume_Å3_per_atom": 21.11, "magnetic_order": "none", "dimensions_of_bonding": 3, "is_polar": false, "nearest_neighbours_Å": {"Sc–Zr": 3.05, "Zr–Al": 3.05}, "neighbours": {"Sc": "8 Zr (4 at 3.05 and 4 at 3.13 Å) and 4 Al at 3.13 Å [cuboctahedron]", "Zr1": "4 Sc at 3.05 Å, 4 Zr at 3.13 Å and 4 Al at 3.13 Å [cuboctahedron]", "Zr2": "4 Al at 3.05 Å, 4 Sc at 3.13 Å and 4 Zr at 3.13 Å [cuboctahedron]", "Al": "8 Zr (4 at 3.05 and 4 at 3.13 Å) and 4 Sc at 3.13 Å [cuboctahedron]"}, "lowest_mixture_of_other_formulas": [{"formula": "Zr3Al", "space_group": "Pm-3m", "share_of_atoms": 0.667, "formation_energy_eV_per_atom": -0.309, "structure_is_from": "the Materials Project"}, {"formula": "Sc3Al", "space_group": "P6_3/mmc", "share_of_atoms": 0.333, "formation_energy_eV_per_atom": -0.295, "structure_is_from": "the Materials Project"}], "energy_above_that_mixture_meV_per_atom": 51}, "structure": {"cell": {"a": 4.307, "c": 9.104}, "sites": [["Sc", "2a", 0, 0, 0], ["Zr", "2b", 0, 0, 0.5], ["Zr", "2c", 0, 0.5, 0.25], ["Al", "2d", 0, 0.5, 0.75]], "relaxed_in": "r²SCAN", "before_relaxation": {"source": "a calculated one from the Alexandria database", "space_group": "I-4m2", "cell": {"a": 4.314, "c": 9.079}, "sites": [["Sc", "2a", 0, 0, 0], ["Zr", "2b", 0, 0, 0.5], ["Zr", "2c", 0, 0.5, 0.25], ["Al", "2d", 0, 0.5, 0.75]]}}, "notes_on_the_results": {"notes": ["Another structure of this formula, one from Alexandria in space group P4/mmm, lies 19 meV per atom below the crystal. That structure has a formation energy of −0.273 eV per atom and 21.0 Å³ per atom, and is listed with 4 atoms in its primitive cell. On its own mesh of k-points, that structure's gap is zero in r²SCAN.", "No lower state came from starting with parallel or opposed spins."]}, "run_times": {"relaxation_and_ground_state": ["The learned potential PET-MAD, first guess at the structure, which DFT may not use (4 atoms): 14 s on 4 vCPUs (AMD EPYC).", "r²SCAN single point, 10 runs: from 6 s (4 atoms, 432 k-points, light settings) to 39 s (8 atoms, 216 k-points, spin-polarised, light settings) on 4 vCPUs (Intel Xeon), summing to 2.2 min.", "r²SCAN single point (8 atoms, 256 k-points, spin-polarised, light settings): 28 s on 16 vCPUs (Intel Xeon).", "r²SCAN relaxation (4 atoms, 432 k-points, 4 steps): 12 s on 4 vCPUs (Intel Xeon).", "r²SCAN relaxation (4 atoms, 3,200 k-points, 4 steps): 13 s on 16 vCPUs (Intel Xeon).", "r²SCAN single point with band energies (4 atoms, 600 k-points, bands at 307 k-points): 24 s on 4 vCPUs (Intel Xeon).", "Together these used 23 vCPU-minutes."]}}